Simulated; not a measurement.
{"formula": "CuZnRhO4", "space_group": "Imma", "property": "relaxed structure and formation energy", "method": {"name": "r²SCAN+U (U = 3 eV on Cu)", "program": "dft", "known_error": "On oxides, oxysalts and halides of mono- and divalent Cu in our tests, each left out of the fit of its elements' energies, it missed measured formation enthalpies by 0.02 eV per atom on average. Its competing phases and elements may have used one too. Put on one zero, their energies agreed within 0.13 meV per atom in nine of ten, but about one magnetic run in fifty ended in another state."}, "notes": ["A learned potential took the relaxation's first steps, and DFT finished it. No distortion of lower symmetry was looked for, except any that an order of spins or orbitals brings, so the crystal may be unstable against one.", "The hull is built from a list of measured and predicted phases of these elements, in the same method. Most of those were relaxed by a learned potential and then loosely by DFT, which in a few left the potential's cell as it was.", "The energies of the metals with a U, and of O₂, F₂ and Cl₂, each have a shift that is fitted to measured formation enthalpies.", "The states at the Fermi level are averaged over about 0.1 eV.", "A label such as O1 counts that element's sites, in the structure's order.", "Our list of phases has no other structure of this formula, so none was compared.", "The calculation leaves out spin–orbit coupling, which is strong on Rh, and can change or remove the moments, and with them the order and any gap.", "r²SCAN+U can choose the wrong magnetic order, or give one to a crystal that really has none."], "caution": "Some of these results are doubtful; see the notes after them.", "structure": {"cell": {"a": 5.701, "b": 5.99, "c": 8.908}, "sites": [["Cu", "4c", 0.25, 0.25, 0.25], ["Zn", "4e", 0, 0.25, 0.6558], ["Rh", "4a", 0, 0, 0], ["O", "8h", 0, 0.0295, 0.2255], ["O", "8i", 0.2271, 0.25, 0.9795]], "relaxed_in": "r²SCAN+U (U = 3 eV on Cu)", "before_relaxation": {"source": "a calculated one from the Alexandria database", "space_group": "Imma", "cell": {"a": 5.775, "b": 6.085, "c": 9.016}, "sites": [["Cu", "4c", 0.25, 0.25, 0.25], ["Zn", "4e", 0, 0.25, 0.6566], ["Rh", "4a", 0, 0, 0], ["O", "8h", 0, 0.0361, 0.2244], ["O", "8i", 0.2286, 0.25, 0.9774]]}}, "values": {"formation_energy_eV_per_atom": -1.133, "energy_above_hull_meV_per_atom": 40, "band_gap_eV": 0.0, "states_at_fermi_level_per_eV_per_atom": 0.29, "unenhanced_sommerfeld_coefficient_mJ_per_K2_per_mol_of_atoms": 0.68, "density_g_per_cm3": 6.46, "volume_Å3_per_atom": 10.86, "magnetic_order": "ferrimagnetic", "kind_of_order_is_decided_in_this_method": true, "net_moment_μB_per_formula_unit": 0.0, "dimensions_of_bonding": 3, "is_polar": false, "nearest_neighbours_Å": {"Cu–O": 1.96, "Zn–O": 1.97, "Rh–O": 1.99}, "neighbours": {"Cu": "6 O (4 at 1.96 and 2 at 2.41 Å) [CuO₆ octahedron, uneven bonds, angles 81 to 99°]", "Zn": "4 O (2 at 1.97 and 2 at 1.98 Å) [ZnO₄ tetrahedron, angles 104 to 115°]", "Rh": "6 O (4 at 1.99 and 2 at 2.02 Å) [RhO₆ octahedron, angles 81 to 99°]", "O1": "2 Cu at 1.96 Å, 1 Zn at 1.98 Å and 1 Rh at 2.02 Å", "O2": "1 Zn at 1.97 Å, 2 Rh at 1.99 Å and 1 Cu at 2.41 Å"}, "shortest_distances_of_other_pairs_Å": {"Cu–Cu": 2.85, "Rh–Rh": 2.99, "Cu–Rh": 3.04, "Zn–Zn": 3.31, "Zn–Rh": 3.41, "Cu–Zn": 3.42}, "lowest_mixture_of_other_formulas": [{"formula": "RhO2", "space_group": "P4_2/mnm", "share_of_atoms": 0.429, "formation_energy_eV_per_atom": -1.055, "structure_is_from": "the Materials Project"}, {"formula": "CuO", "space_group": "C2/c", "share_of_atoms": 0.286, "formation_energy_eV_per_atom": -0.813, "structure_is_from": "the Materials Project"}, {"formula": "ZnO", "space_group": "P6_3mc", "share_of_atoms": 0.286, "formation_energy_eV_per_atom": -1.71, "structure_is_from": "the Materials Project"}], "energy_above_that_mixture_meV_per_atom": 40}, "notes_on_the_results": {"notes": ["Through its 6 O, Cu shares edges with 2 Cu and 4 Rh, and corners with 6 Zn. Through its 4 O, Zn shares corners with 6 Cu and 6 Rh. Through its 6 O, Rh shares edges with 4 Cu and 2 Rh, and corners with 6 Zn.", "The formation energy is relative to Cu's fitted energy, hcp Zn, fcc Rh and O₂'s fitted energy.", "Occupations of the d shells' natural orbitals, out of 1 for each spin, with U = 3 eV on Cu: Cu, majority 1.00 × 3, 0.98, 0.97 and minority 1.00 × 3, 0.99, 0.37.", "The electrons with a U may settle in several states, and this is the lowest that a search found in this cell.", "It has no gap, as the valence and conduction bands overlap, by at least 0.35 eV.", "The crystal comes out as a metal with its U, which suits insulators: a U favours moments, and an order of charges or orbitals that would open a gap can be missed."]}, "run_times": {"relaxation_and_ground_state": ["The learned potential PET-MAD, first guess at the structure, which DFT may not use (14 atoms): 12 s on 4 vCPUs (AMD EPYC).", "r²SCAN+U single point, 8 runs (14 atoms): from 9 s (180 k-points, light settings) to 26 s (6×6×6 k-mesh, spin-polarised, light settings) on 4 vCPUs, summing to 2.2 min.", "r²SCAN+U single point, 10 runs (spin-polarised): from 9 s (14 atoms, 180 k-points, light settings) to 31 s (28 atoms, 108 k-points, light settings) on 16 vCPUs (AMD EPYC), summing to 3.6 min.", "r²SCAN+U search for the lowest filling of the orbitals, 2 runs (14 atoms, 16 k-points, spin-polarised, light settings): 11 to 45 s each on 4 vCPUs (AMD EPYC).", "r²SCAN+U relaxation, 3 runs (spin-polarised): from 23 s (14 atoms, 245 k-points, 6 steps) to 52 s (28 atoms, 72 k-points, 6 steps) on 16 vCPUs (AMD EPYC), summing to 98 s.", "r²SCAN+U single point (14 atoms, 180 k-points, spin-polarised, light settings): 58 s on 16 vCPUs (AMD EPYC).", "r²SCAN+U single point with band energies, 5 runs (14 atoms, 576 k-points, spin-polarised): from 17 s (bands at 15 k-points) to 41 s (bands at 816 k-points) on 16 vCPUs (AMD EPYC), summing to 2.2 min.", "Together these used 2.5 vCPU-hours."]}}